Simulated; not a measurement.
{"formula": "LiTl2CrCl6", "space_group": "P-3m1", "property": "magnetic ground state among collinear orders", "method": {"name": "r²SCAN+U+rVV10 (U = 1 eV on Cr)", "program": "dft", "known_error": "On oxides and halides with a U in our tests, it told rightly whether a magnet has a net moment or is an antiferromagnet in 158 of 184, missed measured ordered moments by 0.3 μB on average, and gave an order to 10 of 11 that really have none. Its competing phases and elements may have used any of our builds. Put on one zero, their energies agreed within 0.13 meV per atom in nine of ten, but about one magnetic run in fifty ended in another state."}, "notes": ["The moments are spins alone, and a site's is that within a sphere whose radius is about 0.4 of its atom's shortest bond.", "The values with spin–orbit coupling rest on a further run, with no atom moved and the spins started along c. All the others leave it out.", "In our tests on five chlorides and bromides, the gap in r²SCAN with a U was up to 1.5 eV too narrow."], "caution": "Some of these results are doubtful; see the notes after them.", "structure": {"cell": {"a": 6.809, "c": 5.917}, "sites": [["Li", "1a", 0, 0, 0], ["Tl", "2d", "1/3", "2/3", 0.2791], ["Cr", "1b", 0, 0, 0.5], ["Cl", "6i", 0.162, 0.838, 0.7322]], "relaxed_in": "r²SCAN+U+rVV10 (U = 1 eV on Cr)", "starting_structure": "a calculated one, made by putting other elements into a structure from the Materials Project or the Crystallography Open Database and relaxing it with the learned potential PET-OMat"}, "values": {"magnetic_order": "antiferromagnetic", "kind_of_order_is_decided_in_this_method": true, "net_moment_μB_per_formula_unit": 0.0, "site_moments_μB": {"Cr": [2.72, -2.72]}, "with_spin_orbit": {"sizes_of_spin_moments_μB": {"Cr": 2.72}}, "without_it_on_the_same_k_points": {"sizes_of_spin_moments_μB": {"Cr": 2.72}}, "list_of_orders": [{"order": "the ground state's order (spins opposed in all of the Cr–Cr pairs at 5.92 Å and 2/3 at 6.81 Å)", "energy_meV_per_magnetic_atom": -2.1}, {"order": "spins opposed in none of the Cr–Cr pairs at 5.92 Å and 2/3 at 6.81 Å", "energy_meV_per_magnetic_atom": -1.2}, {"order": "spins opposed in all of the Cr–Cr pairs at 5.92 Å and none at 6.81 Å", "energy_meV_per_magnetic_atom": -0.7}, {"order": "parallel spins", "energy_meV_per_magnetic_atom": 0}]}, "ground_state": {"method": "r²SCAN+U+rVV10", "program": "dft", "energy_above_hull_meV_per_atom": 0}, "notes_on_the_results": {"notes": ["By their coarse meshes of k-points, the list's energies can be several meV off.", "Spins are opposed in all of the Cr–Cr pairs at 5.92 Å and in 2/3 at 6.81 Å. The spins form alternating (011) layers, 4.2 Å apart.", "This is the lowest state found from five collinear starts. The list's distances and energies, per Cr, are from rougher runs with fewer k-points, on the structure relaxed from parallel spins. With the full k-points, and relaxed only where that promised a gain, this state lies 2.1 meV per Cr below parallel spins. Relaxing this order promised next to no gain, so its structure is the one to which the parallel start relaxed. The list leaves out the state without moments, which lies at +3326."]}}